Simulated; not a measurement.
{"material": "amorphous SiO₂/largely crystalline HfO₂ with an oxide layer of 50% Ac and 50% Hg", "family": "dipole layers between amorphous silica and largely crystalline hafnia", "design": {"dopant": "Hg", "codopant": "Ac", "share": 50}, "added_cations_1e14_per_cm2": {"Ac": 3.63, "Hg": 3.63}, "method": "Learned potentials made this structure. NEP89 quenched the two films, and PET-MAD relaxed them, and then, with every mass set to 25 u, melted the middle of the stack at 5000 K, held it at 3200 K for 4.5 ps, cooled it to 1400 K in 9 ps and then to 100 K, and relaxed it. r²SCAN at 500 eV (PAW, Γ point, dipole correction) then relaxed it for up to 12 steps, towards 0.12 eV/Å. Atoms tagged 0 stayed where the potentials put them, and those tagged 2 moved as one body. The undoped stacks' and crystalline oxides' values were calculated beforehand in the DFT code, with the same PAW files. A threshold shift is the vacuum step of a blank, which is the same stack with a layer of HfO₂, less this stack's.", "check_against_measurements": "This method missed its check: for six elements, differences between mean shifts were 0.32 V off, where 0.25 was allowed and predicting no change gives 0.44. That supports a large change's direction, and not its size. The other quantities are unchecked. No measured shift was compared for Ac. No measured shift was compared for Hg.", "limits": "There is no silicon channel, gate metal or fixed charge, and the layer was put at the interface by hand. The potentials have no explicit long-range electrostatics. PET-MAD's energies favour large dipoles more than r²SCAN's do, so it probably exaggerates differences between layers. The slab's free faces can set its gap. The melt's height is fixed by an assumed volume for each oxide, which the added thickness mostly repeats.", "note": "This is one small glass. Its step scatters from glass to glass by 0.6 to 1.2 V, depending on the layer, so only the mean of many is a prediction. A state's shares are as the DFT code divides it among the atoms, and another division would give other shares.", "zero_of_the_shifts": "The blank only adds HfO₂ to HfO₂, which should shift nothing, yet its vacuum step lies 0.26 ± 0.05 V from that of the stack with no layer, for an unknown cause. So the zero of these shifts is unsure by about that much, and those from the blank were mostly more negative than the measured ones.", "r2SCAN": {"vacuum_step_hafnia_less_silica_eV": -0.285, "slab_gap_eV": 1.069, "highest_filled_state_shares": {"Si": 0.0, "O": 0.93, "Hf": 0.05, "Ac": 0.02, "Hg": 0.0}, "lowest_empty_state_shares": {"Si": 0.01, "O": 0.49, "Hf": 0.03, "Ac": 0.02, "Hg": 0.45}, "threshold_shift_V": -1.259, "largest_force_left_eV_per_angstrom": 0.966, "dopants": {"Ac": {"effective_coordination_number": 5.68, "oxygen_bond_angstrom": 2.512, "share_of_its_oxygens_on_Si": 0.14, "share_of_its_oxygens_on_Hf": 0.81}, "Hg": {"effective_coordination_number": 2.78, "oxygen_bond_angstrom": 2.145, "share_of_its_oxygens_on_Si": 0.4, "share_of_its_oxygens_on_Hf": 0.5}}, "Si_O_Si_bridges": 46, "oxygens_on_one_Si": 4, "O_O_bonds": 0}, "structure_from_the_learned_potentials": {"cell_angstrom": [10.5, 10.5, 29.0], "elements": "Si O Si Si Si O O O O Si O O Si O O O O O Si O O Si O O Si Si O Si O Si O O O O Si O O Si O Si O O O Si Si O Si Si Si O Si O O O Si O O O O O O O O Si O O O O O Si O O Hf O Hf O O O O O O Hf O O O Hf Hf O Hf O O Hf Hf Hf O O Hf O Hf O O Hf Hf Hf O Hf O O O Hf O O Hf Hf Hf O O O O O O Hf O O Hf O O O O O O O O O O Hf O O Hf Hf O O O O O O Ac O Hg O Ac Hg O Ac O O O O O Ac Hg Hg", "tags": "000010011100010000011100110110011101101110000110110000111001101111001000221212122212212122222111211121122122221122122121122111222221111112111111111111111111111111", "positions_angstrom": [[8.664, 9.329, 6.056], [10.185, 8.838, 5.995], [7.684, 6.596, 5.909], [7.259, 2.282, 8.335], [8.952, 8.544, 11.019], [2.057, 10.131, 5.977], [5.978, 1.662, 7.541], [2.617, 5.719, 11.27], [4.37, 7.689, 11.773], [2.817, 2.369, 8.921], [9.453, 3.037, 5.062], [3.985, 9.291, 7.452], [4.941, 5.082, 6.082], [10.211, 0.142, 9.087], [10.035, 4.465, 7.311], [1.264, 8.725, 8.041], [8.048, 9.364, 7.576], [1.68, 3.224, 8.108], [7.469, 8.053, 8.375], [3.612, 10.35, 12.114], [3.54, 7.353, 9.323], [2.339, 0.496, 11.356], [6.226, 5.941, 5.566], [8.746, 0.332, 5.445], [5.243, 4.423, 9.047], [3.894, 6.546, 10.699], [8.416, 2.32, 7.219], [9.181, 0.832, 10.139], [4.129, 3.266, 9.143], [5.539, 1.998, 5.995], [4.389, 0.881, 5.725], [0.096, 5.93, 12.145], [10.328, 8.254, 10.204], [7.785, 1.332, 9.52], [3.386, 0.126, 6.766], [2.517, 1.807, 10.404], [0.578, 4.943, 9.772], [2.026, 5.938, 5.929], [8.812, 10.178, 11.256], [4.826, 9.318, 11.633], [6.72, 3.704, 8.959], [6.88, 1.986, 5.072], [7.811, 8.13, 5.308], [4.512, 8.522, 8.753], [0.859, 4.606, 8.225], [9.864, 2.074, 10.884], [0.204, 2.29, 12.283], [1.22, 8.806, 6.419], [1.125, 5.057, 11.3], [5.064, 5.451, 10.305], [9.922, 4.499, 5.682], [8.8, 5.603, 5.287], [1.813, 5.718, 7.53], [5.887, 7.891, 8.234], [10.271, 7.083, 13.239], [9.637, 2.371, 13.473], [7.714, 1.796, 15.961], [4.932, 5.23, 7.686], [3.539, 5.602, 5.464], [1.866, 9.805, 10.365], [1.221, 1.001, 12.428], [0.9, 5.006, 5.166], [4.888, 9.518, 9.993], [0.687, 9.354, 9.389], [7.812, 8.062, 9.964], [9.01, 7.89, 12.488], [4.967, 3.49, 5.771], [1.839, 7.519, 5.676], [1.012, 8.1, 13.414], [8.409, 1.913, 5.648], [7.998, 6.759, 7.523], [3.024, 1.074, 8.01], [6.18, 5.238, 22.412], [7.292, 3.489, 22.122], [2.241, 8.703, 18.217], [10.013, 10.486, 21.924], [6.002, 3.386, 18.348], [7.622, 1.74, 23.936], [3.332, 3.827, 18.112], [4.813, 1.736, 23.888], [10.012, 3.482, 21.92], [3.516, 10.486, 23.511], [0.608, 5.222, 20.261], [2.043, 10.485, 22.119], [7.293, 10.491, 22.122], [1.876, 5.195, 18.541], [0.928, 1.736, 22.401], [5.793, 6.818, 18.25], [0.93, 8.736, 22.404], [2.371, 8.737, 23.933], [2.371, 1.738, 23.927], [8.768, 3.486, 23.509], [0.93, 5.235, 22.402], [9.748, 0.181, 19.755], [0.73, 7.194, 18.64], [6.544, 5.309, 16.427], [6.181, 8.74, 22.41], [8.733, 6.681, 17.891], [9.647, 6.814, 19.813], [0.567, 1.704, 15.942], [4.764, 10.489, 21.928], [4.501, 6.944, 19.842], [9.795, 3.453, 19.776], [8.767, 10.488, 23.511], [7.624, 5.237, 23.938], [4.677, 6.002, 16.457], [10.065, 1.737, 23.88], [4.814, 5.237, 23.886], [2.042, 6.986, 22.12], [6.177, 1.739, 22.411], [5.906, 5.211, 20.241], [6.023, 2.375, 13.164], [3.516, 6.985, 23.512], [3.514, 3.486, 23.511], [10.332, 7.175, 16.519], [10.01, 6.985, 21.92], [4.814, 8.736, 23.883], [0.892, 10.105, 18.761], [2.371, 5.236, 23.932], [0.83, 5.434, 16.661], [3.459, 1.698, 19.782], [8.77, 6.986, 23.512], [7.624, 8.742, 23.937], [0.539, 1.768, 20.318], [4.552, 3.446, 19.799], [3.327, 5.297, 20.117], [4.763, 6.986, 21.927], [10.066, 5.234, 23.877], [4.763, 3.486, 21.928], [2.043, 3.488, 22.115], [10.066, 8.731, 23.88], [8.525, 1.882, 19.793], [9.016, 8.723, 19.891], [5.883, 8.764, 20.22], [3.568, 10.15, 17.93], [4.72, 0.049, 19.732], [8.533, 5.155, 19.995], [7.292, 6.99, 22.127], [7.392, 1.83, 17.962], [7.113, 5.114, 18.405], [3.253, 8.558, 19.996], [3.713, 4.609, 15.43], [6.034, 0.336, 18.178], [8.57, 3.658, 17.884], [4.582, 7.533, 15.257], [8.976, 8.741, 15.998], [2.202, 1.693, 17.757], [5.856, 1.724, 20.381], [2.803, 7.78, 14.334], [6.11, 9.663, 12.481], [9.756, 3.666, 15.736], [4.904, 3.514, 14.3], [0.659, 3.504, 18.307], [7.266, 8.796, 17.824], [1.119, 3.624, 12.065], [9.83, 6.381, 14.634], [1.333, 8.472, 16.386], [8.729, 0.21, 18.012], [3.267, 6.754, 17.903], [7.462, 0.828, 13.656], [6.807, 5.908, 13.392], [10.1, 10.442, 15.872]]}, "structure_after_r2SCAN": {"cell_angstrom": [10.5, 10.5, 29.0], "elements": "Si O Si Si Si O O O O Si O O Si O O O O O Si O O Si O O Si Si O Si O Si O O O O Si O O Si O Si O O O Si Si O Si Si Si O Si O O O Si O O O O O O O O Si O O O O O Si O O Hf O Hf O O O O O O Hf O O O Hf Hf O Hf O O Hf Hf Hf O O Hf O Hf O O Hf Hf Hf O Hf O O O Hf O O Hf Hf Hf O O O O O O Hf O O Hf O O O O O O O O O O Hf O O Hf Hf O O O O O O Ac O Hg O Ac Hg O Ac O O O O O Ac Hg Hg", "tags": "000010011100010000011100110110011101101110000110110000111001101111001000221212122212212122222111211121122122221122122121122111222221111112111111111111111111111111", "positions_angstrom": [[8.664, 9.329, 6.056], [10.185, 8.838, 5.995], [7.684, 6.596, 5.909], [7.259, 2.282, 8.335], [8.895, 8.62, 10.939], [2.057, 10.131, 5.977], [5.978, 1.662, 7.541], [2.558, 5.744, 11.233], [4.326, 7.643, 11.75], [2.821, 2.368, 8.916], [9.453, 3.037, 5.062], [3.985, 9.291, 7.452], [4.941, 5.082, 6.082], [10.178, 0.074, 8.976], [10.035, 4.465, 7.311], [1.264, 8.725, 8.041], [8.048, 9.364, 7.576], [1.68, 3.224, 8.108], [7.469, 8.053, 8.375], [3.595, 10.311, 12.126], [3.534, 7.35, 9.297], [2.338, 0.495, 11.348], [6.226, 5.941, 5.566], [8.746, 0.332, 5.445], [5.243, 4.415, 9.044], [3.859, 6.518, 10.656], [8.416, 2.32, 7.219], [9.234, 0.847, 10.035], [4.128, 3.266, 9.13], [5.539, 1.998, 5.995], [4.389, 0.881, 5.725], [-0.013, 5.849, 12.096], [10.29, 8.256, 10.202], [7.798, 1.35, 9.528], [3.386, 0.126, 6.766], [2.562, 1.796, 10.409], [0.532, 4.946, 9.753], [2.026, 5.938, 5.929], [8.853, 10.243, 11.214], [4.787, 9.254, 11.633], [6.723, 3.707, 8.947], [6.88, 1.986, 5.072], [7.811, 8.13, 5.308], [4.512, 8.522, 8.753], [0.859, 4.606, 8.225], [10.068, 2.07, 10.631], [0.212, 2.293, 12.127], [1.22, 8.806, 6.419], [1.094, 5.045, 11.265], [5.046, 5.435, 10.313], [9.922, 4.499, 5.682], [8.8, 5.603, 5.287], [1.813, 5.718, 7.53], [5.887, 7.891, 8.234], [10.022, 7.05, 13.052], [9.462, 2.416, 13.114], [7.514, 2.273, 15.529], [4.932, 5.23, 7.686], [3.539, 5.602, 5.464], [1.827, 9.81, 10.374], [1.205, 1.008, 12.406], [0.9, 5.006, 5.166], [4.871, 9.503, 10.01], [0.676, 9.337, 9.377], [7.74, 8.127, 9.948], [8.734, 7.8, 12.321], [4.967, 3.49, 5.771], [1.839, 7.519, 5.676], [0.682, 8.112, 13.324], [8.409, 1.913, 5.648], [7.998, 6.759, 7.523], [3.024, 1.074, 8.01], [6.073, 5.657, 21.829], [7.185, 3.907, 21.539], [2.092, 9.128, 17.708], [9.906, 10.904, 21.341], [5.855, 3.899, 17.694], [7.516, 2.158, 23.353], [3.325, 4.472, 17.369], [4.707, 2.154, 23.305], [9.905, 3.9, 21.337], [3.409, 10.904, 22.928], [0.462, 5.628, 19.686], [1.937, 10.903, 21.536], [7.186, 10.909, 21.54], [1.71, 5.666, 17.983], [0.821, 2.154, 21.818], [5.632, 7.088, 17.652], [0.823, 9.154, 21.821], [2.265, 9.155, 23.351], [2.264, 2.157, 23.344], [8.661, 3.904, 22.926], [0.823, 5.653, 21.819], [9.607, 0.583, 19.199], [0.572, 7.602, 18.107], [6.454, 5.759, 15.647], [6.074, 9.158, 21.827], [8.576, 7.03, 17.391], [9.503, 7.21, 19.31], [0.421, 1.891, 15.463], [4.657, 10.907, 21.345], [4.354, 7.366, 19.286], [9.685, 3.853, 19.226], [8.66, 10.906, 22.928], [7.518, 5.655, 23.355], [4.389, 6.105, 16.048], [9.959, 2.155, 23.298], [4.707, 5.656, 23.304], [1.935, 7.404, 21.537], [6.071, 2.157, 21.828], [5.794, 5.637, 19.68], [5.878, 2.746, 12.447], [3.41, 7.403, 22.929], [3.407, 3.904, 22.928], [10.182, 7.556, 16.07], [9.904, 7.403, 21.337], [4.707, 9.154, 23.301], [0.752, 10.506, 18.246], [2.264, 5.654, 23.35], [0.828, 5.94, 16.063], [3.348, 2.212, 19.196], [8.663, 7.404, 22.929], [7.517, 9.16, 23.355], [0.428, 2.207, 19.675], [4.44, 3.923, 19.21], [3.188, 5.678, 19.551], [4.656, 7.404, 21.344], [9.959, 5.652, 23.294], [4.656, 3.904, 21.346], [1.936, 3.906, 21.533], [9.959, 9.149, 23.297], [8.403, 2.279, 19.321], [8.879, 9.122, 19.323], [5.726, 9.163, 19.585], [3.41, 10.576, 17.414], [4.545, 0.473, 19.163], [8.38, 5.558, 19.521], [7.185, 7.408, 21.544], [7.205, 2.231, 17.544], [7.045, 5.547, 17.938], [3.103, 8.974, 19.481], [3.553, 5.045, 14.58], [5.853, 0.73, 17.608], [8.424, 4.049, 17.436], [4.402, 7.756, 14.935], [8.708, 8.971, 15.311], [2.032, 2.113, 17.201], [5.763, 2.174, 19.713], [2.575, 7.921, 14.074], [6.094, 9.475, 12.531], [9.593, 3.908, 15.293], [4.724, 3.978, 13.405], [0.532, 3.988, 17.683], [7.098, 9.167, 17.432], [1.16, 3.617, 12.026], [9.337, 6.445, 14.395], [1.126, 8.912, 15.913], [8.574, 0.634, 17.459], [3.104, 7.217, 17.386], [7.214, 1.154, 13.37], [6.815, 7.44, 14.247], [9.889, 10.675, 15.21]]}, "run_times": ["melt and quench of 2 cells with the learned potential PET-MAD, 64 runs (162 atoms): 2,187 to 12,971 s each on 4 vCPUs (AMD EPYC, Intel Xeon).", "r²SCAN relaxation, 117 runs (162 atoms): 395 to 4,771 s each on 16 vCPUs (AMD EPYC, Intel Xeon).", "HSE06 single point (162 atoms): 1,364 s on 16 vCPUs (AMD EPYC)."]}